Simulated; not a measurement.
{"formula": "BaNb2O6", "space_group": "P4/m", "property": "relaxed structure and formation energy", "method": {"name": "r²SCAN", "program": "dft", "known_error": "On oxides and halides in our tests, it missed measured formation enthalpies by 0.07 eV per atom and volumes by 1% on average. Its competing phases and elements may have used any of our builds. Put on one zero, their energies agreed within 0.13 meV per atom in nine of ten, but about one magnetic run in fifty ended in another state."}, "notes": ["A learned potential took the relaxation's first steps, and DFT finished it. No distortion of lower symmetry was looked for, except any that an order of spins or orbitals brings, so the crystal may be unstable against one.", "The hull is built from a list of measured and predicted phases of these elements, in the same method. Most of those were relaxed by a learned potential and then loosely by DFT, which in a few left the potential's cell as it was.", "In our tests the cohesive energies of 22 transition metals missed by 0.4 eV per atom on average, and a compound carries its elements' errors in proportion.", "A label such as Ba1 counts that element's sites, in the structure's order.", "The formation energy is relative to bcc Ba, bcc Nb and O₂ molecules.", "The gap in r²SCAN is typically 20 to 30% too narrow, by our tests."], "caution": "Some of these results are doubtful; see the notes after them.", "values": {"formation_energy_eV_per_atom": -3.093, "energy_above_hull_meV_per_atom": 28, "cohesive_energy_eV_per_atom": 6.64, "band_gap_eV": 2.31, "gap_is_direct": false, "least_direct_gap_eV": 2.81, "density_g_per_cm3": 5.52, "volume_Å3_per_atom": 14.01, "magnetic_order": "none", "dimensions_of_bonding": 3, "is_polar": false, "nearest_neighbours_Å": {"Nb–O": 1.89, "Ba–O": 2.8}, "neighbours": {"Ba1": "12 O (8 at 2.80 and 4 at 2.81 Å) [BaO₁₂ cuboctahedron]", "Ba2": "14 O at 2.81 to 3.39 Å [1 more O at 3.53 Å]", "Nb1 and Nb3": "6 O at 1.89 to 2.16 Å [NbO₆ octahedron, uneven bonds, angles 84 to 100°]", "Nb2": "6 O at 1.89 to 2.22 Å [NbO₆ octahedron, uneven bonds, angles 80 to 101°]", "O1 and O8": "2 Nb at 1.89 to 2.00 Å (170 to 180° apart) and 2 Ba at 3.06 to 3.23 Å", "O2": "2 Nb at 1.98 Å (169° apart) and 3 Ba (1 at 2.81, 1 at 3.37 and 1 at 3.39 Å)", "O3": "2 Nb at 1.98 Å (168° apart) and 1 Ba at 3.14 Å", "O4 and O6": "2 Nb at 1.95 to 2.00 Å (139 to 154° apart) and 2 Ba at 2.82 to 2.91 Å", "O5": "2 Nb at 1.93 and 2.22 Å (175° apart) and 4 Ba (2 at 2.80 and 2 at 3.37 Å)", "O7": "2 Nb at 1.89 and 2.16 Å (143° apart) and 2 Ba at 2.81 Å"}, "shortest_distances_of_other_pairs_Å": {"Ba–Nb": 3.53, "Nb–Nb": 3.73, "Ba–Ba": 3.94}, "lowest_mixture_of_other_formulas": [{"formula": "BaNb4O11", "space_group": "P6_322", "share_of_atoms": 0.593, "formation_energy_eV_per_atom": -2.998, "structure_is_from": "the Materials Project"}, {"formula": "Ba2Nb2O7", "space_group": "Cmc2_1", "share_of_atoms": 0.407, "formation_energy_eV_per_atom": -3.176, "structure_is_by_analogy": true}], "energy_above_that_mixture_meV_per_atom": -23}, "measured": ["Measured on BaNb2O6 (C2221): band gap 3.84 eV (powder, diffuse reflectance).", "Measured on BaNb2O6 (C2221): band gap 3.77 eV (powder, diffuse reflectance).", "Measured on BaNb2O6 (orthorhombic): density 5.44 g/cm³ (298 K).", "Measured on Ba(NbO3)2 (phase not stated): density 5.44 g/cm³.", "Measured on BaNb2O6 (P21/c): volume 13.86 Å³/atom (diffraction)."], "structure": {"cell": {"a": 12.654, "c": 3.937}, "sites": [["Ba", "1a", 0, 0, 0], ["Ba", "4j", 0.1727, 0.3307, 0], ["Nb", "2f", 0, 0.5, 0.5], ["Nb", "4k", 0.0809, 0.7831, 0.5], ["Nb", "4k", 0.2943, 0.5665, 0.5], ["O", "2e", 0, 0.5, 0], ["O", "4j", 0.0671, 0.7886, 0], ["O", "4j", 0.292, 0.5825, 0], ["O", "4k", 0.0133, 0.3442, 0.5], ["O", "4k", 0.0757, 0.1377, 0.5], ["O", "4k", 0.1555, 0.4994, 0.5], ["O", "4k", 0.2157, 0.7178, 0.5], ["O", "4k", 0.3505, 0.4284, 0.5]], "relaxed_in": "r²SCAN", "before_relaxation": {"source": "a calculated one from the Open Quantum Materials Database", "space_group": "P4/m", "cell": {"a": 12.69, "c": 3.964}, "sites": [["Ba", "1a", 0, 0, 0], ["Ba", "4j", 0.1741, 0.3328, 0], ["Nb", "2f", 0, 0.5, 0.5], ["Nb", "4k", 0.0806, 0.7839, 0.5], ["Nb", "4k", 0.2947, 0.5693, 0.5], ["O", "2e", 0, 0.5, 0], ["O", "4j", 0.0687, 0.7886, 0], ["O", "4j", 0.2918, 0.5851, 0], ["O", "4k", 0.0149, 0.3431, 0.5], ["O", "4k", 0.0734, 0.1374, 0.5], ["O", "4k", 0.1559, 0.4993, 0.5], ["O", "4k", 0.2182, 0.7201, 0.5], ["O", "4k", 0.351, 0.4297, 0.5]]}}, "notes_on_the_results": {"notes": ["Through its 12 O, Ba1 shares faces with 6 Ba and 8 Nb, and corners with 8 Ba. Through its 14 O, Ba2 shares faces with 3 Ba and 8 Nb, edges with 2 Nb, and corners with 5 Ba. Through its 6 O, Nb1 shares faces with 4 Ba, and corners with 6 Nb (Nb–O–Nb 139 to 180°). Through its 6 O, Nb2 shares faces with 6 Ba, and corners with 6 Nb (Nb–O–Nb 139 to 175°). Through its 6 O, Nb3 shares faces with 2 Ba, edges with 2 Ba, and corners with 6 Nb (Nb–O–Nb 143 to 170°).", "The crystal lies 28 meV per atom above another structure of this formula, a measured one (COD 1534920) in space group P2_1/c. That structure has a formation energy of −3.121 eV per atom and 13.9 Å³ per atom, and is listed with 18 atoms in its primitive cell. On its own mesh of k-points, that structure's gap is 3.2 eV in r²SCAN.", "No moments survive from a start with parallel spins.", "The band gap is indirect, from R to X. The least direct gap lies at Z."]}, "run_times": {"relaxation_and_ground_state": ["The learned potential PET-MAD, first guess at the structure, which DFT may not use (45 atoms): 17 s on 4 vCPUs (AMD EPYC).", "r²SCAN single point, 2 runs (45 atoms): 15 s (16 k-points, spin-polarised) and 25 s (90 k-points) on 16 vCPUs.", "r²SCAN relaxation (45 atoms, 16 k-points, 7 steps): 15 s on 16 vCPUs (AMD EPYC).", "r²SCAN single point with band energies, 3 runs (45 atoms, 16 k-points): from 9 s (bands at 13 k-points) to 46 s (bands at 58 k-points) on 16 vCPUs, summing to 95 s.", "Together these used 41 vCPU-minutes."]}}